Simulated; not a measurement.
{"formula": "Sc3Ag4Zn4", "space_group": "Immm", "property": "Bader charges", "method": {"name": "r²SCAN, with Bader's analysis of the density", "program": "our DFT code", "known_error": "In our tests on over 100 crystals, our DFT code's and VASP's mean charges of an element differed by 0.01 e in the median, and by about 0.3 e at most, in perchlorates, where our DFT code's match a calculation with all the electrons."}, "notes": ["Sites are numbered by element in the order of the structure's list, and are given only where an element's atoms differ by 0.05 e or more.", "A Bader charge is not an oxidation state: in a salt it's usually smaller, and in an alloy it also counts how the atoms share the space.", "Our own script averages the atoms' charges, and gives any maximum of the density on a bond between two like atoms of a non-metal or metalloid to those atoms.", "Electrons between the atoms, as in an electride, count as an atom's unless the density has a maximum there."], "structure": {"cell": {"a": 3.117, "b": 4.507, "c": 27.8}, "sites": [["Sc", "2a", 0, 0, 0], ["Sc", "4j", 0.5, 0, 0.362], ["Ag", "4i", 0, 0, 0.2669], ["Ag", "4j", 0.5, 0, 0.0914], ["Zn", "4i", 0, 0, 0.4553], ["Zn", "4j", 0.5, 0, 0.1842]], "relaxed_in": "r²SCAN", "starting_structure": "a calculated one from the Alexandria database"}, "values": {"mean_charges_e": {"Sc": 1.53, "Ag": -0.74, "Zn": -0.41}, "charges_of_unlike_sites_e": {"Ag1": -0.43, "Ag2": -1.04, "Zn1": -0.57, "Zn2": -0.24}, "mean_basin_volumes_Å3": {"Sc": 12.1, "Ag": 21.5, "Zn": 18.3}}, "ground_state": {"method": "r²SCAN", "program": "our DFT code", "energy_above_hull_meV_per_atom": 74, "magnetic_order": "none"}, "run_times": {"this_property": ["Our DFT code, r²SCAN single point with Bader charges (11 atoms, 480 k-points): 87 s on 4 vCPUs (Intel Xeon)."]}}